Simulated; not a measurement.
{"formula": "Sc2Cu2Zn", "space_group": "Immm", "property": "orbital make-up of the electronic states", "method": {"name": "r²SCAN, with Löwdin's projections of the states", "program": "our DFT code", "known_error": "In our tests on 61 crystals, our DFT code and VASP agreed within 0.05 eV on a centre and 1 point on a share nine times in ten, but another choice of orbitals often changes a share by 10 to 60% of itself, and typically moves a centre by 0.1 eV, or by 0.3 for an early metal's d and 0.7 for a metal's p."}, "notes": ["Our DFT code projects the states on free atoms' orbitals, made orthogonal by Löwdin's method, and our own script averages over energy, so counts and shares are approximate.", "A shell's centre is the mean energy of the middle 80% of its filled states, over all its element's atoms, and its marks are the means around their 10% and 90% points. Its count includes its share of the bonds, so a formally empty shell has one too.", "In our tests against measurement (in arXiv:1505.05245 and arXiv:2007.11150), r²SCAN put the d states of Zn and Cd 1.6 to 3.2 eV too high.", "Energies are from the Fermi level, and states are counted down to −12 eV, or −17 for Sc 3d and Zn 3d. A shell may have gaps between its marks, so its centre is a mean and needn't be a level. Weight in a distant band can pull a mark far out, and the centre too.", "Densities of states are of both spins, and are converged to about 5%, except beside narrow peaks and in dips. Those at the Fermi level are averaged over about 0.1 eV, so beside a steep edge they take in its tail.", "The rest of the states lies in shells that aren't named, such as most elements' outer s, or in no orbital, as between the atoms. Most metals' empty p shells aren't projected on, so their neighbours' counts and shares take in part of that weight.", "The d shell of Sc is wide enough to take in part of the neighbours' states, so its weight in the filled states and at the Fermi level can be too high."], "caution": "The crystal's structure or ground state is in some doubt; see the notes after the results.", "values": {"filled_shells": {"Sc 3d": {"electrons_per_atom": 2.0, "centre_eV": -1.87, "lower_mark_eV": -4.7, "upper_mark_eV": -0.2}, "Cu 3d": {"electrons_per_atom": 9.7, "centre_eV": -3.64, "lower_mark_eV": -4.2, "upper_mark_eV": -2.9}, "Zn 3d": {"electrons_per_atom": 9.9, "centre_eV": -7.32, "lower_mark_eV": -7.5, "upper_mark_eV": -7.1}}, "states_at_the_fermi_level_per_eV_per_atom": 0.76, "mean_states_per_eV_per_atom_in_ranges_from_the_fermi_level": {"−1.5 to 0 eV": 0.55, "−0.3 to 0 eV": 0.56, "0 to 0.3 eV": 0.86, "0 to 1.5 eV": 0.93}, "shares_at_the_fermi_level_percent": {"Sc 3d": 70, "Cu 3d": 5, "the rest": 25}, "states_at_the_fermi_level_per_eV_per_atom_of_its_element": {"Sc 3d": 1.32, "Cu 3d": 0.099, "Zn 3d": 0.014}}, "structure": {"cell": {"a": 4.128, "b": 5.254, "c": 7.689}, "sites": [["Sc", "4i", 0, 0, 0.2962], ["Cu", "4g", 0, 0.2736, 0], ["Zn", "2b", 0, 0.5, 0.5]], "relaxed_in": "r²SCAN", "starting_structure": "a calculated one from the Alexandria database"}, "ground_state": {"method": "r²SCAN", "program": "our DFT code", "energy_above_hull_meV_per_atom": 25, "magnetic_order": "ferromagnetic", "kind_of_order_is_decided_in_this_method": false}, "notes_on_the_results": {"notes": ["Within 1.5 eV of the Fermi level the density of states, per eV and atom and averaged over about 0.1 eV, is highest (1.53) at +0.85 eV. It stays above half of that from +0.03 to +1.13 eV. Within 1.5 eV of the Fermi level it is lowest (0.44) at the lower end of that range.", "The remaining notes are on the crystal's structure and ground state.", "The magnetic order is undecided, since the lowest states are too close to rank with confidence. DFT often gives a metal weak moments that the real one lacks, so this one's may not be real."]}, "run_times": {"this_property": ["Our DFT code, r²SCAN single point with density of states (5 atoms, 11×11×11 k-mesh, 20×20×20 k-mesh for the density of states, spin-polarised): 52 s on 16 vCPUs (AMD EPYC)."]}}